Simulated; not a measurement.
{"formula": "Y2FeRhAl4", "space_group": "Amm2", "property": "plasma frequency and Fermi velocity", "method": {"name": "r²SCAN", "program": "The DFT code and BoltzTraP2 26.3.1", "known_error": "In our tests on 28 metals, its plasma frequencies missed the measured ones by 13% in the median and were mostly too high, most of all in the magnets Fe and FeSn, at 1.7 and 2.6 times the measured."}, "notes": ["BoltzTraP2 interpolated the bands from 350 irreducible k-points. The sums over the Fermi surface are at 300 K, without spin–orbit coupling. The plasma frequency is Drude's, unscreened. All electrons are taken to have one mean free path λ, which isn't calculated. Correlations that make electrons heavier are left out.", "These are the figures of the magnetic order that is given, and can change much with that order.", "The remaining notes are on the crystal's structure and ground state.", "r²SCAN puts the magnetic metals Cr, Fe and Co too low in energy beside many of their compounds, so one that has been made can seem unstable, most of all where that element is among its competing phases.", "r²SCAN can give a metal moments that are too large, or that the real one lacks, and can choose the wrong order."], "caution": "The crystal's structure or ground state is in some doubt; see the notes after the results.", "structure": {"cell": {"a": 7.041, "b": 4.121, "c": 10.28}, "sites": [["Y", "2a", 0, 0, 0], ["Y", "2b", 0.5, 0, 0.1311], ["Fe", "2a", 0, 0, 0.2779], ["Rh", "2b", 0.5, 0, 0.854], ["Al", "4c", 0.1936, 0, 0.7199], ["Al", "4c", 0.3041, 0, 0.4122]], "relaxed_in": "r²SCAN", "starting_structure": "a calculated one from the Open Quantum Materials Database"}, "values": {"plasma_frequency_eV": 2.77, "rms_fermi_velocity_1e5_m_per_s": 2.9, "resistivity_times_mean_free_path_1e-16_ohm_m2": 19.8, "lowest_plasma_frequency_eV": 1.99, "highest_plasma_frequency_eV": 3.4, "resistivity_times_mean_free_path_along_best_axis_1e-16_ohm_m2": 13.2, "resistivity_times_mean_free_path_along_worst_axis_1e-16_ohm_m2": 36.2}, "ground_state": {"method": "r²SCAN", "program": "dft", "energy_above_hull_meV_per_atom": 72, "magnetic_order": "antiferromagnetic"}, "notes_on_the_results": {"notes": ["The plasma frequency is 3.40 eV along b, 2.75 along c and 1.99 along a, with a root mean square of 2.77. On their own k-mesh, these sums have 0.65 states per eV and atom at the Fermi level.", "The resistivity times λ is 13.2 × 10⁻¹⁶ Ω m² along b, 20.7 along c and 36.2 along a, with a harmonic mean of 19.8.", "The remaining notes are on the crystal's structure and ground state.", "A non-collinear magnetic order, of which none was calculated, is likely to be lower."]}, "run_times": {"this_property": ["r²SCAN single point with band energies, 5 runs (16 atoms, 324 k-points, spin-polarised): from 45 s (bands at 60 k-points) to 1.9 min (bands at 320 k-points) on 16 vCPUs (AMD EPYC), summing to 7.0 min.", "BoltzTraP2, band interpolation and Boltzmann transport, 3 runs (16 atoms, 18 bands): from 3 s (60 irreducible k-points) to 6 s (350 irreducible k-points) on 4 vCPUs (AMD EPYC), summing to 13 s.", "Together these used 1.9 vCPU-hours."]}}